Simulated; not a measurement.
{"formula": "Mg3MnTe4", "space_group": "P-4m2", "property": "lattice thermal conductivity", "of": {"temperature_K": 300}, "method": {"name": "the phonons' Boltzmann equation with three-phonon, four-phonon and isotope scattering but none by spins, and wave-like tunnelling between branches, on forces from r²SCAN+rVV10", "program": "The DFT code, phono3py 4.13 and FourPhonon 1.3, with our own scripts for the force constants", "known_error": "In our test of r²SCAN near 300 K on 44 crystals that are bonded in three dimensions, it lay typically 13% above single crystals' measured values and 50% above polycrystals', and one in ten was off by a factor of 2. None of those was a metal or a magnet, or held hydrogen."}, "notes": ["The conductivity is a mean over directions, for the perfect lattice as it is at 0 K, whether or not that survives to this temperature.", "The force constants were fitted to the forces in 68 randomly displaced supercells, with Born charges found by perturbation theory with PBEsol+U, on the crystal as relaxed in that, with a U of 3.9 eV on Mn.", "The forces are those of the antiferromagnetic state that was calculated, at 0 K. Heat that the spins carry is left out, and so is their scattering of phonons. That scattering would lower the lattice's part, above all where the spins are disordered. In our test at 300 K, MnF₂, MnO and MnTe, and NiO and Fe₂O₃ with a U, came out at 0.7 to 1.4 times their measured conductivities, but Cr₂O₃ at 3.4 times.", "The strongest bonds set the cubic forces' share, which says little of a loosely held atom.", "The carriers' medians are weighted by the heat that each mode carries, and that of the free path needn't be the product of the other two. These medians follow whichever modes still carry the heat, so more scattering can raise them.", "Branches are counted from the lowest at each wavevector.", "The phonons' mesh has 1,445 wavevectors, and a listed mode's share of the heat is that of all its equivalent wavevectors together. The modes nearest Γ also stand for the longer waves that the mesh misses, so their shares, and those of the lowest frequencies, depend on the mesh. The four-phonon rates are sampled at random, so the lifetime and share of a mode that is scattered mostly that way can be far off.", "Tunnelling between branches is in the conductivity, and is left out of the shares of the heat and of the medians.", "The grains' walls are taken to scatter every phonon. The values by axis within one grain include tunnelling.", "The crystal is taken as perfectly ordered, and any mixing of its elements on one kind of site, as in a solid solution, would usually lower the conductivity, and greatly if their masses differ widely.", "An element's sites are numbered in the order in which the structure lists them.", "The heat capacity and the diffusivity too are the vibrations' alone.", "Wavevectors q are in the reciprocal axes of the conventional cell.", "The values leave out spin–orbit coupling.", "The remaining notes are on the crystal's structure and ground state.", "Without a U, the gap in r²SCAN+rVV10 of a compound with moments on an open d shell can be several times too narrow.", "With spin–orbit coupling a gap in r²SCAN+rVV10 is usually too narrow, so it needn't be nearer the real one than the gap without.", "r²SCAN+rVV10 can choose the wrong magnetic order, or give one to a crystal that really has none."], "values": {"conductivity_W_per_m_K": 10, "conductivity_by_axis_W_per_m_K": {"a": 10, "b": 10, "c": 10}, "isotopically_pure_conductivity_W_per_m_K": 11, "conductivity_in_100_nm_grains_W_per_m_K": 4.4, "conductivity_by_axis_within_one_100_nm_grain_W_per_m_K": {"a": 4.7, "b": 4.7, "c": 3.8}, "frequency_below_which_heat_is_carried_in_100_nm_grains_cm-1": {"50%": 47, "90%": 84}, "percent_of_heat_by_the_lowest_three_branches_in_100_nm_grains": 41, "lattice_thermal_diffusivity_mm2_per_s": 8.6, "isochoric_heat_capacity_MJ_per_m3_K": 1.19, "heat_carriers": {"median_free_path_nm": 160, "median_speed_km_per_s": 1.9, "median_lifetime_ps": 88, "percent_of_heat_capacity_that_carries_half_the_heat": 1.0}, "frequency_below_which_heat_is_carried_cm-1": {"50%": 29, "90%": 66}, "percent_of_heat_by_frequency_cm-1": {"0 to 20": 26, "20 to 30": 25, "30 to 40": 15, "40 to 50": 12, "50 to 60": 9, "60 to 70": 6, "70 to 80": 3, "80 to 90": 2, "over 90": 3}, "percent_of_heat_by_branch": {"1": 18, "2": 23, "3": 26, "4": 7, "5": 6, "6": 4, "7 to 24": 16}, "modes_that_carry_the_most_heat": [{"branch": 3, "at": "q = (1/17, 0, 1/5)", "equivalent_wavevectors": 8, "frequency_cm-1": 27, "speed_km_per_s": 3.9, "lifetime_ps": 290, "percent_of_heat": 6.2}, {"branch": 3, "at": "q = (1/17, 0, 0)", "equivalent_wavevectors": 4, "frequency_cm-1": 16, "speed_km_per_s": 3.7, "lifetime_ps": 540, "percent_of_heat": 5.3}, {"branch": 3, "at": "q = (1/17, 1/17, 1/5)", "equivalent_wavevectors": 8, "frequency_cm-1": 30, "speed_km_per_s": 3.6, "lifetime_ps": 130, "percent_of_heat": 2.0}, {"branch": 3, "at": "q = (0, 0, 1/5)", "equivalent_wavevectors": 2, "frequency_cm-1": 18, "speed_km_per_s": 3.5, "lifetime_ps": 350, "percent_of_heat": 2.0}, {"branch": 3, "at": "q = (1/17, 1/17, 0)", "equivalent_wavevectors": 4, "frequency_cm-1": 21, "speed_km_per_s": 3.5, "lifetime_ps": 250, "percent_of_heat": 1.9}, {"branch": 2, "at": "q = (1/17, 0, 1/5)", "equivalent_wavevectors": 8, "frequency_cm-1": 12, "speed_km_per_s": 1.8, "lifetime_ps": 400, "percent_of_heat": 1.9}, {"branch": 2, "at": "q = (2/17, 1/17, 1/5)", "equivalent_wavevectors": 16, "frequency_cm-1": 20, "speed_km_per_s": 2.2, "lifetime_ps": 180, "percent_of_heat": 1.8}, {"branch": 2, "at": "q = (1/17, 0, 0)", "equivalent_wavevectors": 4, "frequency_cm-1": 10, "speed_km_per_s": 2.3, "lifetime_ps": 480, "percent_of_heat": 1.8}], "heat_capacity_weighted_anharmonic_linewidth_percent_of_frequency": 0.97, "cubic_forces_at_classical_thermal_displacements_percent_of_harmonic": 23, "four_phonon_percent_of_heat_carrying_phonons_scattering": 21, "tunnelling_percent_of_conductivity": 1}, "structure": {"cell": {"a": 4.525, "c": 12.804}, "sites": [["Mg", "1a", 0, 0, 0], ["Mg", "2f", 0.5, 0.5, 0.2535], ["Mn", "1d", 0, 0, 0.5], ["Te", "2g", 0, 0.5, 0.1268], ["Te", "2g", 0, 0.5, 0.6194]], "relaxed_in": "r²SCAN+rVV10", "starting_structure": "a calculated one from the Materials Project"}, "ground_state": {"method": "r²SCAN+rVV10", "program": "dft", "energy_above_hull_meV_per_atom": 10, "magnetic_order": "antiferromagnetic"}, "notes_on_the_results": {"notes": ["The conductivity would be 30% higher without four-phonon scattering, and unchanged in the relaxation-time approximation.", "Our own correction for the longest sound waves, which phono3py's mesh samples poorly, gives 12% of the conductivity.", "By the fitted force constants, the lowest optical mode at Γ is 42 cm⁻¹, moving the atoms mostly perpendicular to c, with 76% of its kinetic energy on Te (40% on Te1 and 36% on Te2) and 16% on Mn; and the lowest mode of the waves that double the cell, at Z, is 25 cm⁻¹, moving the atoms mostly perpendicular to c, with 78% of its kinetic energy on Te (64% on Te2 and 14% on Te1) and 13% on Mn. Under 40 cm⁻¹ the fit can be off by tens of cm⁻¹, and can hide a weak instability. A mode can be low because its atoms are heavy, so these shares needn't show which atom is held most loosely.", "A separate calculation of its harmonic spectrum, by frozen waves, found no imaginary mode at its own wavevectors."]}, "run_times": {"this_property": ["Drawing of randomly displaced supercells: 1 s on 4 vCPUs (AMD EPYC).", "r²SCAN+rVV10 single point, 72 runs (spin-polarised): from 24 s (80 atoms, 2 k-points) to 1.7 min (80 atoms, 4 k-points) on 16 vCPUs (AMD EPYC), summing to 51 min.", "PBEsol+U single point, 2 runs (16 atoms, spin-polarised): 18 s (25 k-points) and 28 s (64 k-points) on 4 vCPUs (AMD EPYC).", "PBEsol+U relaxation (16 atoms, 25 k-points, spin-polarised, 4 steps): 27 s on 4 vCPUs (AMD EPYC).", "PBEsol+U single point with band energies (16 atoms, 64 k-points, bands at 26 k-points, spin-polarised): 19 s on 16 vCPUs (AMD EPYC).", "PBEsol+U single point with band energies (16 atoms, 64 k-points, bands at 3 k-points, spin-polarised): 38 s on 4 vCPUs (AMD EPYC).", "PBEsol+U DFPT permittivity and Born charges with their ground state (16 atoms, 36 k-points, further k-points of its own for the field's response, spin-polarised): 58 s on 16 vCPUs (AMD EPYC).", "phono3py and FourPhonon, phonon Boltzmann transport with three-phonon scattering and randomly sampled four-phonon processes, after a fit of force constants to given forces (8 atoms, 1,445 three-phonon q-points): 4.3 min on 16 vCPUs (AMD EPYC).", "Together these used 15 vCPU-hours."]}}